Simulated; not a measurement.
{"formula": "NaSbS2", "space_group": "C2/c", "property": "the gap and the moments in a hybrid functional", "method": {"name": "a hybrid functional, starting from the crystal as relaxed in r²SCAN", "program": "dft", "settings": {"hybrid": "r2SCANh"}, "run_in": "r²SCANh", "as_run": ["The DFT code calculated the crystal as relaxed in r²SCAN, with no atom moved, in r²SCANh, which has 10% exact exchange at every range, with the rest of exchange and correlation from r²SCAN."], "in_general": "Bands and any moments are made self-consistent in the hybrid from the ground state's magnetic order, with atoms held and without spin–orbit coupling. The less a crystal screens, the more exact exchange it needs. In our tests against 125 nonmagnetic solids' measured gaps, HSE06 was mostly nearer where PBE0 gave under 5 eV, which averaged 0.5 too wide. PBE0 was nearer above. Beyond 6.5 eV both fell short. The DFT code gives the levels and the moments, and our own scripts find the band edges among them.", "caveats": ["It was published in P-1, but has C2/c within 0.1 Å."]}, "notes": ["The DFT code calculated the crystal as relaxed in r²SCAN, with no atom moved, in r²SCANh, which has 10% exact exchange at every range, with the rest of exchange and correlation from r²SCAN."], "values": {"band_gap_by_r²SCANh_in_eV": 1.65}, "structure": {"cell": {"a": 8.285, "b": 8.328, "c": 6.863, "beta": 124.58}, "sites": [["Na", "4e", 0, 0.1343, 0.25], ["Sb", "4e", 0, 0.6015, 0.25], ["S", "8f", 0.2213, 0.4114, 0.2407]], "relaxed_in": "r²SCAN", "starting_structure": "a measured one from the Crystallography Open Database"}, "notes_on_the_results": {"notes": ["Band gap (r²SCANh): 1.65 eV, indirect, from the zone-boundary point k = (0, 1, 0) to a point near k = (0.95, 0, −0.56). The least direct gap is 1.68 eV, at the zone-boundary point k = (0, 1, 0). r²SCAN's own gap is 1.20 eV, and its least direct gap is 1.25 eV. Here k is in the reciprocal axes of the conventional cell."]}, "run_times": {"this_calculation": ["r²SCANh single point with band energies (8 atoms, 100 k-points, bands at 5 k-points): 20 s on 16 vCPUs (AMD EPYC)."]}}